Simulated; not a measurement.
{"formula": "BaCl2·2H2O", "space_group": "P2_1/c", "property": "Seebeck coefficient against doping and temperature", "of": {"carriers": "holes"}, "method": {"name": "Boltzmann equation at a constant relaxation time, on r²SCAN's bands with spin–orbit coupling", "program": "The DFT code and BoltzTraP2 26.3.1", "known_error": "In our only tests with gaps over 1 eV in r²SCAN, on three oxides and TiCoSb, whose gaps reach 2.2 eV, it fell short of all 14 measured coefficients, typically by a third. Our checks add no k-points between the lines that a note describes, so a value can occasionally be off by several times what they show, above all where many bands cross near an edge, as in a supercell."}, "notes": ["Each mass is that of one parabolic band with as many holes and the same conductivity or Seebeck coefficient.", "The values without an axis are for grains of all orientations side by side. In so low a symmetry the axes are the conductivity's principal ones, which are found anew at each doping and temperature.", "While one sign of carrier conducts, the coefficient depends on how the relaxation time changes with energy, and not on its length. The second set of values has scattering in proportion to the density of states, which in doped crystals missed measurements by more, nearly always falling short, and sometimes had the wrong sign.", "Doping only moves the Fermi level in the static crystal's bands, which is crude at 10²¹ per cm³. Phonon drag and polarons are left out, and whether the crystal can be so doped or so heated isn't calculated.", "The remaining notes are on the crystal's structure and ground state.", "The gap in r²SCAN is typically 20 to 30% too narrow, by our tests."], "caution": "Some of these results are doubtful; see the notes after them.", "structure": {"cell": {"a": 6.718, "b": 10.926, "c": 9.68, "beta": 132.79}, "sites": [["Ba", "4e", 0.104, 0.2144, 0.1472], ["O", "4e", 0.3059, 0.1486, 0.5103], ["O", "4e", 0.4409, 0.6411, 0.5616], ["H", "4e", 0.2394, 0.0656, 0.4923], ["H", "4e", 0.4366, 0.6252, 0.4599], ["H", "4e", 0.4823, 0.562, 0.6237], ["H", "4e", 0.5034, 0.1378, 0.6024], ["Cl", "4e", 0.0743, 0.5812, 0.7099], ["Cl", "4e", 0.3392, 0.6036, 0.2001]], "relaxed_in": "r²SCAN", "starting_structure": "a measured one from the Crystallography Open Database"}, "values": {"net_doping_per_cm3": [1e+18, 1e+19, 1e+20, 1e+21], "seebeck_coefficient_microvolt_per_K": {"300 K": [676, 478, 286, 120], "600 K": [782, 583, 386, 196], "900 K": [834, 636, 438, 243]}, "seebeck_coefficient_with_scattering_by_density_of_states_microvolt_per_K": {"300 K": [582, 385, 192, 35], "600 K": [704, 505, 308, 121], "900 K": [768, 570, 372, 179]}, "seebeck_coefficient_by_axis_microvolt_per_K": {"best conducting": {"300 K": [656, 458, 265, 101], "600 K": [767, 569, 372, 187], "900 K": [829, 631, 433, 240]}, "second": {"300 K": [712, 514, 320, 137], "600 K": [791, 592, 394, 195], "900 K": [829, 631, 432, 234]}, "third": {"300 K": [681, 483, 290, 131], "600 K": [796, 598, 401, 212], "900 K": [850, 652, 454, 259]}}, "conductivity_over_relaxation_time_1e18_per_ohm_m_s": {"300 K": [0.0046, 0.045, 0.43, 3.0], "600 K": [0.0021, 0.021, 0.2, 1.7], "900 K": [0.0013, 0.013, 0.13, 1.2]}, "conductivity_over_relaxation_time_by_axis_1e18_per_ohm_m_s": {"best conducting": {"300 K": [0.0071, 0.07, 0.65, 4.0], "600 K": [0.0028, 0.028, 0.27, 2.2], "900 K": [0.0017, 0.017, 0.17, 1.5]}, "second": {"300 K": [0.0036, 0.036, 0.35, 3.0], "600 K": [0.002, 0.02, 0.2, 1.7], "900 K": [0.0013, 0.013, 0.13, 1.2]}, "third": {"300 K": [0.003, 0.03, 0.28, 2.0], "600 K": [0.0015, 0.015, 0.15, 1.3], "900 K": [0.001, 0.01, 0.1, 0.94]}}, "fermi_level_below_the_valence_band_top_eV": {"300 K": [-0.14, -0.08, -0.02, 0.05], "600 K": [-0.37, -0.25, -0.13, 0.0], "900 K": [-0.61, -0.43, -0.25, -0.07]}, "conductivity_mass_in_electron_masses": {"300 K": [6.2, 6.2, 6.6, 9.4], "600 K": [14, 14, 14, 16], "900 K": [21, 21, 21, 23]}, "seebeck_mass_in_electron_masses": {"300 K": [4.1, 4.1, 4.2, 4.5], "600 K": [4.7, 4.7, 4.7, 4.6], "900 K": [4.7, 4.7, 4.7, 4.6]}, "highest_power_factor_over_relaxation_time_1e10_W_per_m_K2_s": {"300 K": 4.9, "600 K": 6.7, "900 K": 7.2}, "doping_at_that_power_factor_per_cm3": {"300 K": 5e+20, "600 K": 1e+21, "900 K": 1e+21}, "seebeck_coefficient_at_that_power_factor_microvolt_per_K": {"300 K": 170, "600 K": 196, "900 K": 243}, "gap_of_these_bands_eV": 6.08}, "ground_state": {"method": "r²SCAN", "program": "dft", "energy_above_hull_meV_per_atom": 0, "magnetic_order": "none"}, "notes_on_the_results": {"notes": ["The holes are so heavy that they may hop rather than move in bands, which the calculation assumes.", "The bands have a gap of 6.08 eV, against a gap of 6.10 eV without spin–orbit coupling.", "Within 0.3 eV of their top, the valence bands have maxima at Γ (one valley), at Γ (one valley, 0.08 eV lower), at a point near k = (0.23, 0.28, −0.25) (one valley, 0.23 eV lower), at a point near k = (0.23, 0.5, −0.27) (2 valleys, 0.24 eV lower) and further off at other points. Here k is in the reciprocal axes of the conventional cell. Valleys with a barrier of under 15 meV between them count as one. Where two bands cross, the interpolation can make the crossing look like a valley.", "The sums count the calculated bands' states within 1.2 eV of the band edges, with BoltzTraP2's limit on the Fermi function's argument (fd._FD_XMAX) set to 60. For the second set, our script finds the mean squared velocity at each energy in bins of 0.005 meV, on up to eight randomly shifted k-meshes.", "BoltzTraP2 interpolated the bands from 540 k-points that symmetry leaves distinct, and misses further points near the edges by about 1 meV. The crystal's lattice planes lie up to 10.9 Å apart, so each k-point near a band edge was put on a line of 16 across the zone, at right angles to those planes. As a check, the sums were repeated with lines of half as many, and with a Fourier series that is smoother from one line to the next, each time with other random shifts. That changes the given tables of Seebeck coefficients and conductivities by 4% or less, with a coefficient's size taken as at least 86 μV/K and at most 500.", "The highest power factor is sought among the dopings of 10¹⁷ to 10²¹ per cm³ that give the coefficient the carriers' own sign, and leave the Fermi level within 0.5 eV of the gap. At 600 and 900 K it is still rising at one of those limits."]}, "run_times": {"this_property": ["r²SCAN+SOC single point with band energies, 3 runs (36 atoms, 24 k-points): from 29 s (bands at 30 k-points) to 73 s (bands at 41 k-points) on 16 vCPUs, summing to 2.5 min.", "r²SCAN+SOC single point with band energies, 2 runs (36 atoms, 24 k-points, bands at 217 k-points): 3.3 to 3.4 min each on 16 vCPUs (Intel Xeon).", "BoltzTraP2, band interpolation and Boltzmann transport, 3 runs (36 atoms, 29 bands): from 21 s (288 irreducible k-points) to 27 s (540 irreducible k-points) on 4 vCPUs (AMD EPYC), summing to 74 s.", "BoltzTraP2, band interpolation and search for valleys (36 atoms, 29 bands, 112 irreducible k-points): 2 s on 4 vCPUs (Intel Xeon).", "Together these used 2.6 vCPU-hours."]}}